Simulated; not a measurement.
{"formula": "K2SnS3", "space_group": "P-1", "property": "Bader charges", "method": {"name": "r²SCAN+rVV10, with Bader's analysis of the density", "program": "our DFT code", "known_error": "In our tests on over 100 crystals, our DFT code's and VASP's mean charges of an element differed by 0.01 e in the median, and by about 0.3 e at most, in perchlorates, where our DFT code's match a calculation with all the electrons."}, "notes": ["Sites are numbered by element in the order of the structure's list, and are given only where an element's atoms differ by 0.05 e or more.", "A Bader charge is not an oxidation state: in a salt it's usually smaller, and in an alloy it also counts how the atoms share the space.", "Our own script averages the atoms' charges, and gives any maximum of the density on a bond between two like atoms of a non-metal or metalloid to those atoms.", "The values leave out spin–orbit coupling.", "The remaining notes are on the crystal's structure and ground state.", "The gap in r²SCAN+rVV10 is typically 20 to 30% too narrow, by our tests."], "structure": {"cell": {"a": 6.647, "b": 7.378, "c": 8.154, "alpha": 75.6, "beta": 73.99, "gamma": 67.44}, "sites": [["K", "2i", 0.0909, 0.2087, 0.1239], ["K", "2i", 0.3611, 0.5329, 0.3073], ["Sn", "2i", 0.3501, 0.0658, 0.6941], ["S", "2i", 0.1471, 0.3993, 0.7179], ["S", "2i", 0.2751, 0.9433, 0.4671], ["S", "2i", 0.3667, 0.8156, 0.9368]], "relaxed_in": "r²SCAN+rVV10", "starting_structure": "a calculated one from the Materials Project"}, "values": {"mean_charges_e": {"K": 0.83, "Sn": 1.55, "S": -1.07}, "charges_of_unlike_sites_e": {"S1": -1.1, "S2": -1.01, "S3": -1.1}, "mean_basin_volumes_Å3": {"K": 22.0, "Sn": 18.8, "S": 37.5}}, "ground_state": {"method": "r²SCAN+rVV10", "program": "our DFT code", "energy_above_hull_meV_per_atom": 0, "magnetic_order": "none"}, "run_times": {"this_property": ["Our DFT code, r²SCAN+rVV10 single point with Bader charges (12 atoms, 120 k-points): 12 s on 16 vCPUs (AMD EPYC)."]}}